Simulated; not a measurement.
{"material": "amorphous SiO₂/largely crystalline HfO₂ with an oxide layer of 50% B and 50% Sr", "family": "dipole layers between amorphous silica and largely crystalline hafnia", "design": {"dopant": "B", "codopant": "Sr", "share": 50}, "added_cations_1e14_per_cm2": {"B": 3.63, "Sr": 3.63}, "method": "Learned potentials made this structure. NEP89 quenched the two films, and PET-MAD relaxed them, and then, with every mass set to 25 u, melted the middle of the stack at 5000 K, held it at 3200 K for 4.5 ps, cooled it to 1400 K in 9 ps and then to 100 K, and relaxed it. r²SCAN at 500 eV (PAW, Γ point, dipole correction) then relaxed it for up to 12 steps, towards 0.12 eV/Å. Atoms tagged 0 stayed where the potentials put them, and those tagged 2 moved as one body. The undoped stacks' and crystalline oxides' values were calculated beforehand in the DFT code, with the same PAW files. A threshold shift is the vacuum step of a blank, which is the same stack with a layer of HfO₂, less this stack's.", "check_against_measurements": "This method missed its check: for six elements, differences between mean shifts were 0.32 V off, where 0.25 was allowed and predicting no change gives 0.44. That supports a large change's direction, and not its size. The other quantities are unchecked. No measured shift was compared for B. Measured with Sr alone, in other stacks: the most negative of five caps of unknown dose (Kirsch et al., Applied Physics Letters, 2008), whose shifts were 0.25 to 0.6 V in size (Sivasubramani et al., VLSI Symposium 2007).", "limits": "There is no silicon channel, gate metal or fixed charge, and the layer was put at the interface by hand. The potentials have no explicit long-range electrostatics. PET-MAD's energies favour large dipoles more than r²SCAN's do, so it probably exaggerates differences between layers. The slab's free faces can set its gap. The melt's height is fixed by an assumed volume for each oxide, which the added thickness mostly repeats.", "note": "This is one small glass. Its step scatters from glass to glass by 0.6 to 1.2 V, depending on the layer, so only the mean of many is a prediction. A state's shares are as the DFT code divides it among the atoms, and another division would give other shares.", "zero_of_the_shifts": "The blank only adds HfO₂ to HfO₂, which should shift nothing, yet its vacuum step lies 0.26 ± 0.05 V from that of the stack with no layer, for an unknown cause. So the zero of these shifts is unsure by about that much, and those from the blank were mostly more negative than the measured ones.", "threshold_shift_of_all_cells_V": {"mean": -0.779, "standard_error": 0.09, "cells": 127, "mean_from_the_stack_with_no_layer": -0.516}, "r2SCAN": {"vacuum_step_hafnia_less_silica_eV": -0.192, "slab_gap_eV": 4.358, "highest_filled_state_shares": {"Si": 0.0, "O": 0.95, "Hf": 0.05, "Sr": 0.0, "B": 0.0}, "lowest_empty_state_shares": {"Si": 0.36, "O": 0.63, "Hf": 0.0, "Sr": 0.01, "B": 0.0}, "threshold_shift_V": -0.429, "largest_force_left_eV_per_angstrom": 0.086, "dopants": {"B": {"effective_coordination_number": 2.92, "oxygen_bond_angstrom": 1.375, "share_of_its_oxygens_on_Si": 0.5, "share_of_its_oxygens_on_Hf": 0.42}, "Sr": {"effective_coordination_number": 4.98, "oxygen_bond_angstrom": 2.524, "share_of_its_oxygens_on_Si": 0.63, "share_of_its_oxygens_on_Hf": 0.42}}, "Si_O_Si_bridges": 41, "oxygens_on_one_Si": 14, "O_O_bonds": 0}, "structure_from_the_learned_potentials": {"cell_angstrom": [10.5, 10.5, 29.0], "elements": "Si O O Si Si O O O O Si O O O Si O Si O Si O O O O Si O Si Si Si Si O O Si O O O Si Si Si Si O O O O Si O O O Si O O O O O O O O Si O O O O O O O O O Si O Si O Si O Si O O O Hf O O Hf O Hf Hf Hf O O Hf Hf O Hf O O O Hf O Hf O O O O O Hf Hf O O Hf O Hf O O O O O O Hf Hf O O Hf O O O O O Hf O Hf O O O Hf O Hf O O O Hf Hf O O Hf O O O O Sr O O Sr O O O Sr B B O O O O O B Sr B", "tags": "011110101110101011011100011100110011010010000101001111111101111000100001212211212121211222211211112122212211112111122122121122222212211212112121111111111111111111", "positions_angstrom": [[6.169, 8.598, 8.501], [0.791, 10.11, 11.358], [9.886, 3.181, 9.7], [9.722, 9.938, 10.917], [7.852, 5.846, 11.8], [3.147, 6.063, 6.741], [8.19, 8.238, 14.664], [7.966, 6.501, 5.998], [5.474, 8.259, 9.936], [8.821, 9.774, 14.934], [6.278, 5.462, 11.619], [3.481, 0.656, 8.161], [2.728, 3.095, 13.642], [1.668, 5.991, 7.432], [3.344, 9.298, 11.025], [1.436, 3.488, 6.132], [1.981, 9.32, 13.399], [1.695, 2.175, 12.804], [7.749, 8.847, 8.692], [1.891, 6.269, 19.617], [4.996, 1.209, 10.19], [1.596, 7.479, 11.475], [9.06, 3.06, 6.478], [9.16, 4.525, 7.122], [2.323, 1.757, 8.349], [10.27, 3.973, 11.056], [4.728, 5.879, 11.999], [2.002, 6.241, 10.493], [2.502, 4.258, 5.119], [5.231, 5.897, 5.341], [8.742, 7.788, 9.429], [8.829, 4.551, 11.574], [0.892, 1.212, 8.87], [1.892, 6.64, 8.911], [4.86, 8.791, 11.358], [10.265, 5.581, 16.309], [6.396, 6.218, 6.485], [1.939, 9.042, 11.755], [6.425, 4.864, 7.423], [9.197, 1.808, 7.511], [9.918, 6.607, 15.034], [5.918, 7.503, 7.341], [6.14, 3.351, 6.846], [2.119, 2.193, 6.796], [5.834, 2.175, 7.915], [3.0, 2.794, 9.441], [3.899, 4.96, 5.769], [3.526, 5.747, 10.87], [10.445, 3.09, 5.538], [4.702, 3.563, 6.096], [4.378, 5.083, 13.36], [2.62, 1.491, 11.642], [0.873, 5.113, 10.777], [0.417, 2.968, 12.167], [4.76, 7.469, 12.359], [3.778, 2.183, 10.75], [4.567, 3.185, 11.715], [9.129, 0.713, 10.012], [7.493, 2.953, 5.963], [4.039, 7.282, 15.708], [8.133, 6.976, 10.691], [9.967, 8.677, 9.912], [1.375, 5.324, 16.349], [9.209, 6.753, 8.329], [0.376, 6.528, 6.511], [5.028, 0.92, 8.58], [8.698, 9.818, 12.084], [9.854, 1.72, 8.994], [5.696, 10.062, 8.08], [9.309, 6.097, 6.881], [1.32, 4.409, 7.492], [4.318, 3.448, 13.359], [7.251, 10.173, 22.063], [7.122, 3.459, 18.178], [1.998, 2.438, 23.829], [5.502, 3.809, 22.353], [9.02, 6.242, 20.037], [0.402, 8.788, 18.184], [3.753, 6.393, 23.456], [1.955, 8.771, 20.235], [2.001, 3.808, 22.356], [5.592, 10.023, 18.561], [9.001, 9.059, 22.356], [5.522, 8.771, 20.244], [5.504, 5.247, 23.879], [7.225, 2.132, 19.76], [0.16, 7.433, 19.687], [7.25, 7.647, 21.872], [0.253, 6.394, 23.456], [0.248, 7.646, 21.871], [9.001, 7.689, 23.829], [5.377, 6.286, 19.889], [1.937, 10.126, 18.577], [5.503, 10.498, 23.879], [2.047, 4.743, 18.307], [9.052, 9.985, 16.486], [8.91, 3.525, 20.19], [8.98, 1.051, 19.963], [1.998, 7.688, 23.831], [2.548, 10.188, 16.438], [2.001, 9.058, 22.357], [7.253, 6.394, 23.455], [3.746, 7.646, 21.873], [7.239, 0.801, 18.142], [0.252, 1.145, 23.454], [0.251, 10.172, 22.065], [0.256, 2.2, 19.759], [5.483, 3.54, 20.195], [2.06, 1.051, 20.018], [8.213, 6.328, 13.318], [0.248, 2.396, 21.869], [3.738, 3.627, 18.222], [0.274, 0.822, 18.25], [8.84, 4.765, 18.522], [7.24, 7.388, 19.756], [9.001, 10.497, 23.879], [3.745, 2.396, 21.87], [5.523, 4.852, 18.438], [0.253, 4.923, 22.066], [2.002, 10.496, 23.88], [2.075, 3.569, 20.193], [5.499, 2.439, 23.825], [5.28, 5.308, 16.443], [3.69, 7.461, 19.736], [2.004, 5.246, 23.881], [3.752, 1.145, 23.454], [8.999, 2.439, 23.825], [3.752, 4.922, 22.066], [5.499, 7.689, 23.827], [9.002, 3.81, 22.353], [3.716, 0.939, 18.013], [7.252, 1.146, 23.452], [3.751, 10.172, 22.066], [7.203, 8.785, 18.296], [3.701, 6.221, 17.876], [5.501, 9.06, 22.355], [3.752, 2.246, 19.758], [7.247, 2.398, 21.869], [5.457, 0.999, 19.954], [9.026, 10.108, 18.451], [9.003, 5.248, 23.879], [9.039, 8.798, 20.137], [7.252, 4.925, 22.063], [3.77, 8.918, 18.408], [1.716, 7.979, 15.741], [5.034, 10.413, 16.388], [0.283, 3.721, 18.412], [7.083, 1.09, 12.216], [5.602, 9.819, 12.296], [5.418, 2.624, 14.131], [10.375, 9.586, 14.363], [6.832, 2.078, 15.999], [8.785, 7.041, 14.337], [3.752, 0.202, 16.792], [1.057, 1.05, 13.771], [7.717, 0.334, 14.456], [10.126, 6.33, 17.796], [9.138, 4.455, 16.43], [7.236, 5.998, 18.263], [0.947, 10.204, 13.814], [5.641, 8.746, 14.557], [4.353, 6.296, 16.548]]}, "structure_after_r2SCAN": {"cell_angstrom": [10.5, 10.5, 29.0], "elements": "Si O O Si Si O O O O Si O O O Si O Si O Si O O O O Si O Si Si Si Si O O Si O O O Si Si Si Si O O O O Si O O O Si O O O O O O O O Si O O O O O O O O O Si O Si O Si O Si O O O Hf O O Hf O Hf Hf Hf O O Hf Hf O Hf O O O Hf O Hf O O O O O Hf Hf O O Hf O Hf O O O O O O Hf Hf O O Hf O O O O O Hf O Hf O O O Hf O Hf O O O Hf Hf O O Hf O O O O Sr O O Sr O O O Sr B B O O O O O B Sr B", "tags": "011110101110101011011100011100110011010010000101001111111101111000100001212211212121211222211211112122212211112111122122121122222212211212112121111111111111111111", "positions_angstrom": [[6.169, 8.598, 8.501], [0.804, 10.13, 11.309], [9.854, 3.172, 9.726], [9.744, 9.926, 10.88], [7.772, 5.856, 11.739], [3.147, 6.063, 6.741], [7.992, 8.459, 14.38], [7.966, 6.501, 5.998], [5.463, 8.28, 9.931], [8.711, 9.936, 14.786], [6.222, 5.442, 11.451], [3.481, 0.656, 8.161], [2.753, 3.107, 13.643], [1.668, 5.991, 7.432], [3.336, 9.302, 11.071], [1.436, 3.488, 6.132], [1.898, 9.323, 13.422], [1.702, 2.201, 12.81], [7.749, 8.847, 8.692], [1.346, 6.311, 19.457], [4.976, 1.219, 10.185], [1.569, 7.498, 11.475], [9.06, 3.06, 6.478], [9.16, 4.525, 7.122], [2.323, 1.757, 8.349], [10.248, 3.998, 11.068], [4.711, 5.873, 11.943], [1.969, 6.26, 10.496], [2.502, 4.258, 5.119], [5.231, 5.897, 5.341], [8.753, 7.8, 9.42], [8.823, 4.602, 11.602], [0.892, 1.212, 8.87], [1.892, 6.64, 8.911], [4.86, 8.795, 11.369], [9.768, 5.614, 16.186], [6.396, 6.218, 6.485], [1.915, 9.059, 11.781], [6.425, 4.864, 7.423], [9.197, 1.808, 7.511], [9.554, 6.73, 14.966], [5.918, 7.503, 7.341], [6.14, 3.351, 6.846], [2.119, 2.193, 6.796], [5.834, 2.175, 7.915], [2.997, 2.809, 9.419], [3.899, 4.96, 5.769], [3.482, 5.747, 10.854], [10.445, 3.09, 5.538], [4.702, 3.563, 6.096], [4.402, 5.105, 13.324], [2.61, 1.513, 11.632], [0.832, 5.14, 10.748], [0.436, 3.016, 12.173], [4.762, 7.453, 12.33], [3.763, 2.205, 10.74], [4.54, 3.223, 11.683], [9.126, 0.698, 9.988], [7.493, 2.953, 5.963], [3.702, 7.237, 15.527], [8.135, 6.99, 10.663], [9.996, 8.683, 9.853], [0.858, 5.278, 16.218], [9.209, 6.753, 8.329], [0.376, 6.528, 6.511], [5.028, 0.92, 8.58], [8.71, 9.76, 12.026], [9.854, 1.72, 8.994], [5.696, 10.062, 8.08], [9.309, 6.097, 6.881], [1.32, 4.409, 7.492], [4.335, 3.474, 13.336], [6.672, 10.199, 21.918], [6.627, 3.509, 18.063], [1.418, 2.464, 23.684], [4.922, 3.835, 22.209], [8.461, 6.274, 19.902], [-0.164, 8.816, 18.06], [3.174, 6.419, 23.312], [1.383, 8.81, 20.092], [1.422, 3.834, 22.211], [5.032, 10.077, 18.38], [8.421, 9.085, 22.211], [4.945, 8.805, 20.072], [4.924, 5.273, 23.735], [6.666, 2.153, 19.622], [-0.393, 7.473, 19.565], [6.67, 7.673, 21.727], [-0.326, 6.42, 23.312], [-0.331, 7.672, 21.727], [8.422, 7.715, 23.685], [4.794, 6.306, 19.743], [1.352, 10.163, 18.435], [4.923, 10.524, 23.734], [1.496, 4.753, 18.188], [8.541, 10.008, 16.361], [8.352, 3.558, 20.059], [8.411, 1.072, 19.838], [1.419, 7.714, 23.687], [1.965, 10.231, 16.298], [1.421, 9.084, 22.213], [6.673, 6.42, 23.311], [3.166, 7.672, 21.728], [6.696, 0.847, 17.977], [-0.328, 1.171, 23.309], [-0.328, 10.198, 21.921], [-0.317, 2.232, 19.625], [4.927, 3.556, 20.046], [1.494, 1.082, 19.868], [7.907, 6.403, 13.255], [-0.332, 2.422, 21.725], [3.173, 3.646, 18.111], [-0.306, 0.864, 18.114], [8.296, 4.826, 18.426], [6.658, 7.433, 19.61], [8.422, 10.523, 23.735], [3.165, 2.422, 21.726], [4.98, 4.846, 18.323], [-0.327, 4.949, 21.922], [1.422, 10.522, 23.735], [1.489, 3.598, 20.046], [4.919, 2.465, 23.68], [4.765, 5.193, 16.316], [3.13, 7.496, 19.592], [1.424, 5.272, 23.736], [3.172, 1.171, 23.31], [8.419, 2.465, 23.681], [3.172, 4.948, 21.921], [4.919, 7.714, 23.683], [8.422, 3.836, 22.209], [3.175, 0.949, 17.865], [6.672, 1.171, 23.308], [3.171, 10.198, 21.921], [6.63, 8.81, 18.121], [3.158, 6.23, 17.669], [4.921, 9.086, 22.21], [3.187, 2.252, 19.619], [6.667, 2.424, 21.724], [4.893, 1.023, 19.802], [8.452, 10.133, 18.323], [8.423, 5.274, 23.735], [8.453, 8.817, 19.989], [6.673, 4.951, 21.919], [3.174, 8.924, 18.244], [1.414, 7.888, 15.743], [4.447, 10.323, 16.262], [-0.298, 3.744, 18.265], [7.09, 1.085, 12.087], [5.598, 9.816, 12.314], [5.476, 2.668, 14.053], [10.321, 9.668, 14.456], [7.066, 2.422, 15.821], [8.503, 7.203, 14.191], [3.191, 0.196, 16.651], [1.052, 1.08, 13.764], [7.938, 0.714, 14.23], [9.616, 6.342, 17.671], [8.59, 4.523, 16.242], [6.672, 6.035, 18.136], [0.919, 10.243, 13.893], [5.365, 8.727, 14.6], [3.898, 6.232, 16.385]]}, "run_times": ["melt and quench of 2 cells with the learned potential PET-MAD, 64 runs (162 atoms): 2,868 to 6,389 s each on 4 vCPUs (AMD EPYC).", "r²SCAN relaxation, 128 runs (162 atoms): 114 to 1,656 s each on 16 vCPUs (AMD EPYC, Intel Xeon).", "HSE06 single point, 4 runs (162 atoms): 556 to 766 s each on 16 vCPUs (AMD EPYC, Intel Xeon)."]}